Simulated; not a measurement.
{"formula": "Hf5Zr2Co2Pd", "space_group": "P4/mbm", "property": "electric field gradients and quadrupole couplings", "method": {"name": "r²SCAN", "program": "our DFT code", "known_error": "In our tests on 74 crystals, 83 quadrupole couplings of various elements lay typically 10% from the measured ones, and within 25% four times in five, though small ones can be far off."}, "notes": ["The gradients are for atoms at rest. Vzz is the tensor's principal value of largest size. A coupling is the size of eQVzz/h, for the isotope's tabulated quadrupole moment Q (Stone, IAEA, INDC(NDS)-0833, 2021). A site's number counts its element's sites in the structure's order.", "Spin–orbit coupling is left out, which can move the gradients at and beside Hf. In our tests it moved some heavy elements' by next to nothing, and Bi's in Bi₂Se₃ by over half.", "The gradient at Pd is what is left of large parts that cancel. In our repeats of gradients over 0.3 × 10²¹ V/m² that passed our other checks, our DFT code's and VASP's sizes differed by over a quarter at 3 of 36 sites of Pd and 12 of 55 of Pt.", "The remaining notes are on the crystal's structure and ground state.", "r²SCAN puts the magnetic metals Cr, Fe and Co too low in energy beside many of their compounds, so one that has been made can seem unstable, most of all where that element is among its competing phases."], "caution": "Some of these results are doubtful; see the notes after them.", "values": {"sites": {"Hf1": {"Vzz_1e21_V_per_m2": -16.6, "asymmetry": 0.68, "isotope": "177Hf", "quadrupole_coupling_size_MHz": 1356, "highest_NQR_line_MHz": 277}, "Hf2": {"Vzz_1e21_V_per_m2": 8.43, "asymmetry": 0.82, "isotope": "177Hf", "quadrupole_coupling_size_MHz": 687, "highest_NQR_line_MHz": 136}, "Zr": {"Vzz_1e21_V_per_m2": 5.48, "asymmetry": 0.22, "isotope": "91Zr", "quadrupole_coupling_size_MHz": 23.3, "highest_NQR_line_MHz": 6.93}, "Co": {"Vzz_1e21_V_per_m2": 8.24, "asymmetry": 0.22, "Vzz_axis": "along c", "isotope": "59Co", "quadrupole_coupling_size_MHz": 83.6, "highest_NQR_line_MHz": 17.8}, "Pd": {"Vzz_1e21_V_per_m2": 4.06, "asymmetry": 0.0, "isotope": "105Pd", "quadrupole_coupling_size_MHz": 64.8, "highest_NQR_line_MHz": 19.4}}}, "structure": {"cell": {"a": 10.882, "c": 3.249}, "sites": [["Hf", "2c", 0, 0.5, 0.5], ["Hf", "8j", 0.06, 0.2073, 0.5], ["Zr", "4g", 0.178, 0.678, 0], ["Co", "4g", 0.3704, 0.8704, 0], ["Pd", "2a", 0, 0, 0]], "relaxed_in": "r²SCAN", "starting_structure": "a calculated one from the Alexandria database"}, "ground_state": {"method": "r²SCAN", "program": "our DFT code", "energy_above_hull_meV_per_atom": 38, "magnetic_order": "none"}, "notes_on_the_results": {"notes": ["By Löwdin's projections, Co's d orbitals hold 7.92 electrons, and dxy + dx²−y² − (dxz + dyz)/2 − dz² is −0.01, with z along the axis of Vzz. These counts move charge from anions to cations, so they compare only between sites with like neighbours, and to about 0.03 electron. A positive imbalance makes Vzz more positive, but uneven p orbitals, which aren't counted, often outweigh it.", "At Hf1, Hf2, Zr and Pd, a coarser mesh of k-points may change the gradient by up to a quarter, or by 0.04 × 10²¹ V/m² where it is small.", "Where the asymmetry is near 1, Vzz's sign and axis say little."]}, "run_times": {"this_property": ["Our DFT code, r²SCAN single point with electric field gradients, 2 runs (20 atoms): 53 s (256 k-points) and 56 s (500 k-points) on 16 vCPUs (Intel Xeon).", "Our DFT code, r²SCAN single point (20 atoms, 256 k-points): 74 s on 16 vCPUs (Intel Xeon).", "Together these used 49 vCPU-minutes."]}}